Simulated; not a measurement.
{"formula": "ZrAl3", "space_group": "I4/mmm", "property": "electron–phonon coupling and superconductivity", "method": {"name": "Harmonic phonons and their coupling to the electrons by linear response in r²SCAN, without spin–orbit coupling, and then the isotropic Eliashberg equations, with an assumed μ* of 0.13, the conventional value (arXiv:cond-mat/9604124), which we take at the phonons' root mean square energy", "program": "dft", "known_error": "In our tests on 39 superconductors it gave 0.3 to 5.5 times the measured transition temperature, and typically 1.3 times, on 20 its λ was typically 1.5 times the value inferred from experiment, and a few metals that hardly superconduct, or don't, got transitions of up to 12 K."}, "notes": ["The mesh of phonons stands for a supercell 12 Å wide. The electrons' smearing of 0.4 eV, with which the phonons were calculated, can hide a weak charge-density wave. For the sums over the Fermi surface, the phonons and their coupling were interpolated onto a much denser mesh.", "A transition temperature of zero means that none was found down to 0.1 K."], "caution": "Some of these results are doubtful; see the notes after them.", "values": {"electron_phonon_coupling_lambda": 0.18, "lambda_by_the_element_that_moves": {"Zr": 0.05, "Al": 0.13}, "three_lowest_branches_share_of_lambda_percent": 16, "most_strongly_coupled_share_of_the_zone_that_gives_half_of_lambda_percent": 41, "superconducting_temperature_K": 0.0, "superconducting_temperature_at_other_mu_star_K": {"0.10": 0, "0.16": 0}, "superconducting_temperature_anisotropic_K": 0.0, "sommerfeld_coefficient_with_phonon_enhancement_mJ_per_K2_per_mol_of_formula_units": 2.6, "states_of_both_spins_at_fermi_level_per_eV_per_atom": 0.24, "plasma_energy_eV": 4.5, "root_mean_square_fermi_speed_1e6_m_per_s": 0.74, "coupling_weighted_logarithmic_mean_phonon_energy_meV": 27, "coupling_weighted_root_mean_square_phonon_energy_meV": 30, "lambda_times_mean_square_phonon_energy_meV2": 160, "phonon_energy_below_which_half_of_lambda_lies_meV": 28, "highest_phonon_energy_meV": 46}, "measured": ["Measured: Sommerfeld coefficient 0.675 mJ/(K²·mol of atoms) (tetragonal)."], "structure": {"cell": {"a": 4.001, "c": 17.23}, "sites": [["Zr", "4e", 0, 0, 0.1189], ["Al", "4c", 0, 0.5, 0], ["Al", "4d", 0, 0.5, 0.25], ["Al", "4e", 0, 0, 0.3746]], "relaxed_in": "r²SCAN", "starting_structure": "a measured one from the Crystallography Open Database"}, "ground_state": {"method": "r²SCAN", "program": "dft", "energy_above_hull_meV_per_atom": 0, "magnetic_order": "none"}, "notes_on_the_results": {"notes": ["With an eighth of the points on the mesh for the Fermi surface, λ comes out within 1%. The full mesh's density of states is within 3% of the converged one. The phonons' own mesh wasn't refined. The phonons were calculated directly at none of the wavevectors that would double the primitive cell, so an instability there could be missed.", "The remaining notes are on the crystal's structure and ground state.", "Only estimates put some other structures of this formula higher, so one may still be lower. They rest on stored DFT results in the DFT code's r²SCAN."]}, "run_times": {"this_property": ["r²SCAN single point, 2 runs (8 atoms): 4 s (64 k-points) and 15 s (576 k-points) on 4 vCPUs.", "r²SCAN relaxation (8 atoms, 243 k-points, 4 steps): 8 s on 4 vCPUs (Intel Xeon 6975P-C).", "r²SCAN DFPT electron–phonon coupling with its ground state, Boltzmann resistivity and Eliashberg equations (8 atoms, 243 k-points, 9-point q-mesh, 4,608-point fine k- and q-mesh): 36 min on 16 vCPUs (Intel Xeon).", "Together these used 9.6 vCPU-hours."]}}